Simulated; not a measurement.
{"formula": "Zn3P2S8", "space_group": "P-4n2", "property": "relaxed structure and ground state", "method": {"name": "PBE0", "program": "dft", "in_general": "The crystal is relaxed with density functional theory in a plane-wave PAW code, using PBE0, a hybrid functional with a quarter of exact exchange, with spin. DFT starts from a learned potential's guess (PET-MAD or PET-OMat) where that lies near the starting structure, and from the starting structure too where the guess goes far. A few collinear magnetic orders are tried wherever a moment survives, and the relaxation keeps the starting symmetry unless such an order lowers it. All this is at 0 K, for perfectly ordered crystals, without zero-point energy, spin–orbit coupling, a Hubbard U or long-range dispersion forces. Here r²SCAN relaxes each crystal first and searches its magnetic orders. PBE0 then relaxes it again on a coarser k-mesh, and its energy is corrected to the usual mesh by the change that r²SCAN shows between the two. In HSE06, where we tested it, that leaves an error of about 2 meV per atom in an insulator, and up to 20 in a metal. Where both functionals give a crystal no moments and a gap of over 0.15 eV, and r²SCAN shows that the coarser mesh displaces its structure, that is corrected in the same way.", "caveats": ["PBE0 is meant for wide gaps. In our tests, those that it put under 5 eV were 0.5 eV too wide on average, though ZnO's and AgCl's were a little too narrow."]}, "structure": {"cell": {"a": 7.891, "c": 9.117}, "sites": [["Zn", "2a", 0, 0, 0], ["Zn", "4h", 0, 0.5, 0.0173], ["P", "4f", 0.243, 0.257, 0.25], ["S", "8i", 0.0262, 0.7483, 0.8624], ["S", "8i", 0.0337, 0.237, 0.3742]], "relaxed_in": "PBE0", "starting_structure": "a measured one from the Crystallography Open Database", "before_relaxation": {"space_group": "P-4n2", "cell": {"a": 7.823, "c": 9.053}, "sites": [["Zn", "2a", 0, 0, 0], ["Zn", "4h", 0, 0.5, 0.0191], ["P", "4f", 0.2446, 0.2554, 0.25], ["S", "8i", 0.0216, 0.747, 0.8615], ["S", "8i", 0.0325, 0.234, 0.374]]}}, "values": {"volume_Å3_per_atom": 21.83, "density_g_per_cm3": 3.01, "formation_energy_eV_per_atom": -0.571, "band_gap_eV": 4.29, "least_direct_gap_eV": 4.29, "magnetic_order": "none"}, "measured": ["Measured at an unlisted temperature: a = 7.823 Å and c = 9.053 Å (Jörgens et al., Zeitschrift für anorganische und allgemeine Chemie 628, 1765, 2002; COD 1531661). The relaxed volume is 2.5% larger. In the measured cell, the relaxed fractional coordinates put every atom within 0.04 Å of its measured place."], "notes_on_the_results": {"notes": ["Relaxed Zn₃P₂S₈: space group P-4n2, 26 atoms in the primitive cell, 21.83 Å³ per atom, 3.01 g/cm³", "Neighbours: Zn1 has 4 S at 2.36 Å [ZnS₄ tetrahedron, angles 106 to 116°]. Zn2 has 4 S (2 at 2.31 and 2 at 2.42 Å) [ZnS₄ tetrahedron, angles 103 to 129°]. P has 4 S (2 at 2.01 and 2 at 2.09 Å). S1 has 1 P at 2.09 Å and 2 Zn at 2.36 and 2.42 Å. S2 has 1 P at 2.01 Å and 1 Zn at 2.31 Å (P–S–Zn 105°). The shortest Zn–Zn distance is 3.95 Å.", "Formation energy: −0.571 eV per atom, from hcp Zn (space group P6_3/mmc), black P (space group Cmce; measured enthalpies usually start from red P or else from white P, which lies higher) and orthorhombic S₈ (space group Fddd).", "Magnetism: no moments.", "r²SCAN had relaxed the crystal to 21.47 Å³ per atom.", "Band gap (PBE0): 4.29 eV, direct, at Γ. On this structure r²SCAN's gap is 2.81 eV, and direct. PBE0 is meant for wide gaps. In our tests, those that it put under 5 eV were 0.5 eV too wide on average, though ZnO's and AgCl's were a little too narrow."]}, "run_times": {"this_calculation": ["The learned potential PET-MAD, first guess at the structure, which DFT may not use (26 atoms): 10 s on 4 vCPUs (AMD EPYC).", "r²SCAN single point, 4 runs (26 atoms): from 12 s (8 k-points) to 33 s (3×3×3 k-mesh, spin-polarised) on 4 vCPUs (AMD EPYC), summing to 1.7 min.", "r²SCAN relaxation (26 atoms, 3×3×3 k-mesh, 5 steps): 11 s on 16 vCPUs (AMD EPYC).", "PBE0 relaxation (26 atoms, 8 k-points, 6 steps): 78 s on 16 vCPUs (AMD EPYC).", "r²SCAN single point with band energies (26 atoms, 3×3×3 k-mesh, bands at 29 k-points): 14 s on 16 vCPUs (AMD EPYC).", "r²SCAN single point with band energies (26 atoms, 3×3×3 k-mesh, bands at 3 k-points): 13 s on 4 vCPUs (AMD EPYC).", "PBE0 single point with band energies (26 atoms, 3×3×3 k-mesh, bands at 2 k-points): 48 s on 16 vCPUs (AMD EPYC).", "Together these used 49 vCPU-minutes."]}}